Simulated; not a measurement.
{"formula": "Sr2Pd4In3Sb", "space_group": "P-4m2", "property": "Bader charges", "method": {"name": "r²SCAN, with Bader's analysis of the density", "program": "our DFT code", "known_error": "In our tests on over 100 crystals, our DFT code's and VASP's mean charges of an element differed by 0.01 e in the median, and by about 0.3 e at most, in perchlorates, where our DFT code's match a calculation with all the electrons."}, "notes": ["Sites are numbered by element in the order of the structure's list, and are given only where an element's atoms differ by 0.05 e or more.", "A Bader charge is not an oxidation state: in a salt it's usually smaller, and in an alloy it also counts how the atoms share the space.", "Our own script averages the atoms' charges, and gives any maximum of the density on a bond between two like atoms of a non-metal or metalloid to those atoms.", "Electrons between the atoms, as in an electride, count as an atom's unless the density has a maximum there.", "The values leave out spin–orbit coupling."], "structure": {"cell": {"a": 4.746, "c": 10.444}, "sites": [["Sr", "2g", 0, 0.5, 0.2409], ["Pd", "1a", 0, 0, 0], ["Pd", "1b", 0.5, 0.5, 0], ["Pd", "2g", 0, 0.5, 0.6257], ["In", "1c", 0.5, 0.5, 0.5], ["In", "2g", 0, 0.5, 0.8813], ["Sb", "1d", 0, 0, 0.5]], "relaxed_in": "r²SCAN", "starting_structure": "a calculated one from the Alexandria database"}, "values": {"mean_charges_e": {"Sr": 1.44, "Pd": -0.88, "In": 0.27, "Sb": -0.18}, "charges_of_unlike_sites_e": {"Pd1": -0.84, "Pd2": -0.83, "Pd3": -0.92, "In1": 0.33, "In2": 0.24}, "mean_basin_volumes_Å3": {"Sr": 20.0, "Pd": 25.0, "In": 22.6, "Sb": 27.5}}, "ground_state": {"method": "r²SCAN", "program": "our DFT code", "energy_above_hull_meV_per_atom": 83, "magnetic_order": "none"}, "run_times": {"this_property": ["Our DFT code, r²SCAN single point with Bader charges (10 atoms, 384 k-points): 38 s on 4 vCPUs (AMD EPYC)."]}}